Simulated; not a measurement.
{"formula": "Sm3NiAlS7", "space_group": "P6_3", "property": "electric field gradients and quadrupole couplings", "method": {"name": "r²SCAN", "program": "our DFT code", "known_error": "In our tests on 74 crystals, none a known magnet or with a U, 83 quadrupole couplings lay typically 10% from the measured ones, but small ones can be far off, and in four salts with nearly degenerate d orbitals Fe's Mössbauer splittings were mostly 1.6 to 3 times too large."}, "notes": ["The gradients are for atoms at rest. Vzz is the tensor's principal value of largest size. A coupling is the size of eQVzz/h, for the isotope's tabulated quadrupole moment Q (Stone, IAEA, INDC(NDS)-0833, 2021). A site's number counts its element's sites in the structure's order.", "The gradient at Ni is less sure than the known error says. In our repeats of gradients over 0.3 × 10²¹ V/m² that passed our other checks, our DFT code's and VASP's sizes differed by over a quarter at 17 of 48 sites of Ni and 12 of 44 of Ir, against 4% of all others.", "The gradients are those of the magnetic state, whose order, uneven filling of the orbitals or slight distortion can give a site a gradient or an asymmetry that the structure's symmetry forbids. Where it makes a site's atoms differ, the largest is given. An NQR line leaves out the hyperfine field of that order, which would split it.", "Any hyperfine field from the 4f moments of Sm is left out.", "The remaining notes are on the crystal's structure and ground state.", "Sm is calculated as trivalent, with its 4f electrons held in the core, so their moment and levels are left out. Its PAW file is pslibrary's, regenerated with an added f projector that was set by agreement with VASP.", "Sm's empty 4f level may really lie below the conduction band, and narrow the gap.", "r²SCAN can choose the wrong magnetic order, or give one to a crystal that really has none."], "caution": "The crystal's structure or ground state is in some doubt; see the notes after the results.", "structure": {"cell": {"a": 9.74, "c": 6.185}, "sites": [["Sm", "6c", 0.1554, 0.3763, 0], ["Ni", "2a", 0, 0, 0.3268], ["Al", "2b", "1/3", "2/3", 0.4242], ["S", "2b", "1/3", "2/3", 0.784], ["S", "6c", 0.0976, 0.2287, 0.5879], ["S", "6c", 0.0922, 0.5691, 0.276]], "relaxed_in": "r²SCAN", "starting_structure": "a calculated one from the Materials Project"}, "values": {"sites": {"Sm": {"Vzz_1e21_V_per_m2": null}, "Ni": {"Vzz_1e21_V_per_m2": 1.09, "asymmetry": 0.0, "isotope": "61Ni", "quadrupole_coupling_size_MHz": 4.26, "highest_NQR_line_MHz": 2.13}, "Al": {"Vzz_1e21_V_per_m2": -0.17, "asymmetry": 0.0, "Vzz_axis": "along c (towards a neighbouring S)", "isotope": "27Al", "quadrupole_coupling_size_MHz": 0.604, "highest_NQR_line_MHz": 0.181}, "S1": {"Vzz_1e21_V_per_m2": 4.29, "asymmetry": 0.0, "isotope": "33S", "quadrupole_coupling_size_MHz": 7.21, "highest_NQR_line_MHz": 3.6}, "S2": {"Vzz_1e21_V_per_m2": -3.93, "asymmetry": 0.17, "isotope": "33S", "quadrupole_coupling_size_MHz": 6.6, "highest_NQR_line_MHz": 3.32}, "S3": {"Vzz_1e21_V_per_m2": 2.44, "asymmetry": 0.32, "isotope": "33S", "quadrupole_coupling_size_MHz": 4.1, "highest_NQR_line_MHz": 2.08}}}, "ground_state": {"method": "r²SCAN", "program": "our DFT code", "energy_above_hull_meV_per_atom": 0, "magnetic_order_without_4f_moments": "antiferromagnetic"}, "notes_on_the_results": {"notes": ["In 10²¹ V/m², Vzz comes out as −11.0 (asymmetry 0.45) at Sm. That isn't given as a value, since the 4f electrons are frozen as a round shell, which leaves out their own gradient.", "By Löwdin's projections, Al's p orbital along the axis of Vzz holds 0.57 electrons, and the two across it 0.55 each on average. These counts move charge from anions to cations, so they compare only between sites with like neighbours, and to about 0.03 electron. In our tests an imbalance of under 0.2 electron followed the gradient poorly.", "The remaining notes are on the crystal's structure and ground state.", "Without a U, the gap in r²SCAN of a compound with moments on an open d shell can be several times too narrow."]}, "run_times": {"this_property": ["Our DFT code, r²SCAN single point with electric field gradients (24 atoms, 96 k-points, spin-polarised): 41 s on 16 vCPUs (AMD EPYC).", "Our DFT code, r²SCAN single point (24 atoms, 96 k-points, spin-polarised): 45 s on 16 vCPUs (AMD EPYC).", "Together these used 23 vCPU-minutes."]}}